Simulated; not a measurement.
{"series": "The resistance of grain boundaries in MoP (WC type): twins by 180° about the boundary's normal", "what_changes": "the plane. A member keeps its usual name, which may be another description of the same boundary.", "about": "These values are gathered from the members' own records, and the series may have further members that aren't given here. A pair of members is compared in the methods that have both. The methods disagree on it if two put it in opposite orders, each by more than any stated margin, and it's otherwise too close to tell if one is within that margin. Signs are counted likewise. A percentage is null where the mean size is within the margin. Agreement between methods doesn't show that they're right.", "quantities": [{"quantity": "the specific resistance at 300 K, in fΩ m²", "methods_and_checks": [{"for": ["(0001) twin boundary", "(10-11) twin boundary", "(10-12) twin boundary", "(10-13) twin boundary", "(10-14) twin boundary", "(11-20) twin boundary", "(11-21) twin boundary", "(11-22) twin boundary", "(11-23) twin boundary", "(11-24) twin boundary", "(20-21) twin boundary", "(20-23) twin boundary", "(21-31) twin boundary", "(21-32) twin boundary", "(21-33) twin boundary", "(21-34) twin boundary", "(22-41) twin boundary", "(22-43) twin boundary", "(30-31) twin boundary", "(30-34) twin boundary", "(31-42) twin boundary", "(31-43) twin boundary", "(31-44) twin boundary", "(32-51) twin boundary", "(32-52) twin boundary", "(32-54) twin boundary", "(33-61) twin boundary", "(33-62) twin boundary", "(40-41) twin boundary", "(40-43) twin boundary", "(41-51) twin boundary", "(41-52) twin boundary", "(41-53) twin boundary", "(41-54) twin boundary", "(42-61) twin boundary", "(42-63) twin boundary", "Σ13 (31-40) twin boundary", "Σ19 (32-50) twin boundary", "Σ7 (21-30) twin boundary", "Σ7 (41-50) twin boundary"], "about": "Landauer transmission from plane-wave DFT, in r²SCAN, PBEsol and LAK (the meta-GGA of Lebeda, Aschebrock and Kümmel), across one flat, ordered boundary that r²SCAN relaxed from potentials' proposals. The resistance leaves out the perfect crystals' ballistic one. We found no usable measurement of the resistance of a boundary or fault in such a compound. On elemental metals' clean boundaries this method missed its lab check, as in earlier studies, since real polycrystals resisted up to several times as much."}, {"for": ["(30-32) twin boundary"], "about": "Landauer transmission from plane-wave DFT, in r²SCAN, PBEsol and LDA, across one flat, ordered boundary that r²SCAN relaxed from potentials' proposals. The resistance leaves out the perfect crystals' ballistic one. We found no usable measurement of the resistance of a boundary or fault in such a compound. On elemental metals' clean boundaries this method missed its lab check, as in earlier studies, since real polycrystals resisted up to several times as much."}], "members": [{"member": "(0001) twin boundary", "r²SCAN": 0.179, "PBEsol": 0.166, "LAK": 0.196}, {"member": "(10-11) twin boundary", "note": "In the transmission's longer slab r²SCAN leaves a force of 0.11 eV/Å on a relaxed atom.", "r²SCAN": 1.45, "PBEsol": 1.37, "LAK": 1.54}, {"member": "(10-12) twin boundary", "r²SCAN": 1.11, "PBEsol": 1.09, "LAK": 1.12}, {"member": "(10-13) twin boundary", "note": "In the transmission's longer slab r²SCAN leaves a force of 0.10 eV/Å on a relaxed atom.", "r²SCAN": 1.5, "PBEsol": 1.42, "LAK": 1.58}, {"member": "(10-14) twin boundary", "note": "Few or none of the search's random starts led straight to this form, so a lower one may well exist. In the transmission's longer slab r²SCAN leaves a force of 0.13 eV/Å on a relaxed atom.", "r²SCAN": 1.81, "PBEsol": 1.72, "LAK": 1.92}, {"member": "(11-20) twin boundary", "r²SCAN": 6.47, "PBEsol": 5.82, "LAK": 7.21}, {"member": "(11-21) twin boundary", "r²SCAN": 1.11, "PBEsol": 1.07, "LAK": 1.13}, {"member": "(11-22) twin boundary", "r²SCAN": 2.08, "PBEsol": 2.0, "LAK": 2.17}, {"member": "(11-23) twin boundary", "r²SCAN": 1.65, "PBEsol": 1.58, "LAK": 1.72}, {"member": "(11-24) twin boundary", "r²SCAN": 1.44, "PBEsol": 1.39, "LAK": 1.5}, {"member": "(20-21) twin boundary", "r²SCAN": 1.72, "PBEsol": 1.63, "LAK": 1.82}, {"member": "(20-23) twin boundary", "r²SCAN": 2.03, "PBEsol": 1.91, "LAK": 2.16}, {"member": "(21-31) twin boundary", "r²SCAN": 1.85, "PBEsol": 1.77, "LAK": 1.94}, {"member": "(21-32) twin boundary", "r²SCAN": 2.27, "PBEsol": 2.11, "LAK": 2.44}, {"member": "(21-33) twin boundary", "r²SCAN": 2.26, "PBEsol": 2.1, "LAK": 2.41}, {"member": "(21-34) twin boundary", "r²SCAN": 1.84, "PBEsol": 1.75, "LAK": 1.95}, {"member": "(22-41) twin boundary", "r²SCAN": 3.59, "PBEsol": 3.29, "LAK": 3.86}, {"member": "(22-43) twin boundary", "r²SCAN": 2.23, "PBEsol": 2.21, "LAK": 2.25}, {"member": "(30-31) twin boundary", "r²SCAN": 3.02, "PBEsol": 2.8, "LAK": 3.26}, {"member": "(30-32) twin boundary", "note": "In PBEsol and LDA: the program warned of lost moment.", "r²SCAN": 2.69, "PBEsol": 2.47, "LDA": 2.46}, {"member": "(30-34) twin boundary", "r²SCAN": 2.3, "PBEsol": 2.12, "LAK": 2.49}, {"member": "(31-42) twin boundary", "r²SCAN": 2.13, "PBEsol": 2.02, "LAK": 2.26}, {"member": "(31-43) twin boundary", "r²SCAN": 1.93, "PBEsol": 1.84, "LAK": 2.02}, {"member": "(31-44) twin boundary", "r²SCAN": 1.81, "PBEsol": 1.8, "LAK": 1.84}, {"member": "(32-51) twin boundary", "r²SCAN": 2.86, "PBEsol": 2.69, "LAK": 3.02}, {"member": "(32-52) twin boundary", "r²SCAN": 3.1, "PBEsol": 2.88, "LAK": 3.34}, {"member": "(32-54) twin boundary", "r²SCAN": 2.08, "PBEsol": 2.05, "LAK": 2.11}, {"member": "(33-61) twin boundary", "r²SCAN": 2.61, "PBEsol": 2.43, "LAK": 2.77}, {"member": "(33-62) twin boundary", "r²SCAN": 3.29, "PBEsol": 3.13, "LAK": 3.47}, {"member": "(40-41) twin boundary", "note": "In the transmission's longer slab r²SCAN leaves a force of 0.12 eV/Å on a relaxed atom.", "r²SCAN": 3.51, "PBEsol": 3.2, "LAK": 3.83}, {"member": "(40-43) twin boundary", "r²SCAN": 2.11, "PBEsol": 2.04, "LAK": 2.16}, {"member": "(41-51) twin boundary", "r²SCAN": 3.6, "PBEsol": 3.26, "LAK": 3.92}, {"member": "(41-52) twin boundary", "r²SCAN": 2.72, "PBEsol": 2.55, "LAK": 2.9}, {"member": "(41-53) twin boundary", "r²SCAN": 2.37, "PBEsol": 2.19, "LAK": 2.55}, {"member": "(41-54) twin boundary", "r²SCAN": 1.67, "PBEsol": 1.62, "LAK": 1.73}, {"member": "(42-61) twin boundary", "note": "In the transmission's longer slab r²SCAN leaves a force of 0.13 eV/Å on a relaxed atom.", "r²SCAN": 2.85, "PBEsol": 2.66, "LAK": 3.05}, {"member": "(42-63) twin boundary", "r²SCAN": 2.61, "PBEsol": 2.45, "LAK": 2.77}, {"member": "Σ13 (31-40) twin boundary", "note": "In the transmission's longer slab r²SCAN leaves a force of 0.13 eV/Å on a relaxed atom.", "r²SCAN": 3.65, "PBEsol": 3.42, "LAK": 3.91}, {"member": "Σ19 (32-50) twin boundary", "r²SCAN": 2.68, "PBEsol": 2.48, "LAK": 2.88}, {"member": "Σ7 (21-30) twin boundary", "r²SCAN": 2.64, "PBEsol": 2.52, "LAK": 2.79}, {"member": "Σ7 (41-50) twin boundary", "note": "In the transmission's longer slab r²SCAN leaves a force of 0.12 eV/Å on a relaxed atom.", "r²SCAN": 3.31, "PBEsol": 3.15, "LAK": 3.47}], "agreement": {"margin": 0.02, "all methods": {"on_each_member's_sign": {"agree": 41, "disagree": 0}, "on_each_pair's_order": {"agree": 781, "disagree": 13, "too_close_to_tell": 26}}, "PBEsol against r²SCAN": {"on_each_member's_sign": {"agree": 41, "disagree": 0}, "on_each_pair's_order": {"agree": 792, "disagree": 8, "too_close_to_tell": 20}, "mean_difference": -0.145, "mean_absolute_difference_as_percent_of_the_mean_size": 6.1, "mean_absolute_difference_in_changes_between_members_as_percent_of_their_mean_size": 11.1}, "LAK against r²SCAN": {"on_each_member's_sign": {"agree": 40, "disagree": 0}, "on_each_pair's_order": {"agree": 757, "disagree": 1, "too_close_to_tell": 22}, "mean_difference": 0.15, "mean_absolute_difference_as_percent_of_the_mean_size": 6.3, "mean_absolute_difference_in_changes_between_members_as_percent_of_their_mean_size": 11.5}}}]}